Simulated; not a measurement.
{"formula": "AcInF6", "space_group": "Fm-3m", "property": "effective masses", "method": {"name": "r²SCAN without spin–orbit coupling or phonons, as the bare bands' conductivity masses, averaged over each edge's carriers at 300 K", "program": "The DFT code and BoltzTraP2 26.3.1", "known_error": "In our tests against HSE06 with spin–orbit coupling, r²SCAN's mean masses were 8% off for the electrons of 12 semiconductors and 13% off for the holes of nine, which were mostly too light."}, "notes": ["The distance to the next band is the least at one k-point, among the states within 0.1 eV of the edge.", "Spin–orbit coupling on its heavy atoms can change the masses markedly.", "The remaining notes are on the crystal's structure and ground state.", "The gap of a halide in r²SCAN is typically 25 to 35% too narrow, by our tests.", "With spin–orbit coupling a gap in r²SCAN is usually too narrow, so it needn't be nearer the real one than the gap without."], "structure": {"cell": {"a": 8.988}, "sites": [["In", "4a", 0, 0, 0], ["Ac", "4b", 0.5, 0.5, 0.5], ["F", "24e", 0.2311, 0, 0]], "relaxed_in": "r²SCAN", "starting_structure": "a calculated one from the Open Quantum Materials Database"}, "values": {"electron_mass_mₑ": 0.62, "electron_density_of_states_mass_mₑ": 0.62, "effective_density_of_conduction_states_at_300_K_per_cm3": 1.2e+19, "conduction_bottom_at": "Γ", "distance_to_the_next_conduction_band_eV": 3.06, "hole_mass_mₑ": 1.5, "hole_density_of_states_mass_mₑ": 11, "effective_density_of_valence_states_at_300_K_per_cm3": 9.7e+20, "valence_top_at": "L", "distance_to_the_next_valence_band_eV": 0.0}, "ground_state": {"method": "r²SCAN", "program": "dft", "energy_above_hull_meV_per_atom": 110, "magnetic_order": "none"}, "notes_on_the_results": {"notes": ["Two bands meet at the valence top, to within 5 meV."]}, "run_times": {"this_property": ["r²SCAN single point with band energies, 3 runs (8 atoms, 4×4×4 k-mesh): from 12 s (bands at 35 k-points) to 34 s (bands at 123 k-points) on 4 vCPUs (Intel Xeon), summing to 60 s.", "r²SCAN single point with band energies, 3 runs (8 atoms, 4×4×4 k-mesh): from 12 s to 16 s (both of those: bands at 320 k-points) on 16 vCPUs (Intel Xeon), summing to 43 s.", "BoltzTraP2, band interpolation and Boltzmann transport (8 atoms, 6 bands, 387 irreducible k-points): 19 s on 4 vCPUs (AMD EPYC).", "Together these used 17 vCPU-minutes."]}}